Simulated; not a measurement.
{"formula": "AgSH", "space_group": "Aem2", "property": "effective masses", "method": {"name": "r²SCAN+rVV10 without spin–orbit coupling or phonons, as the bare bands' conductivity masses, averaged over each edge's carriers at 300 K", "program": "The DFT code and BoltzTraP2 26.3.1", "known_error": "In our tests against HSE06 with spin–orbit coupling, r²SCAN's mean masses were 8% off for the electrons of 12 semiconductors and 13% off for the holes of nine, which were mostly too light."}, "notes": ["The layers lie in the bc plane.", "A carrier's mass is the harmonic mean over directions.", "The distance to the next band is the least at one k-point, among the states within 0.1 eV of the edge.", "Coordinates of k are in the reciprocal axes of the conventional cell.", "The remaining notes are on the crystal's structure and ground state.", "r²SCAN+rVV10 puts Cu's and Ag's filled d levels too high, so such a compound's gap is typically 0.6 to 1.1 eV too narrow, and can close."], "caution": "The crystal's structure or ground state is in some doubt; see the notes after the results.", "values": {"electron_mass_mₑ": 0.49, "electron_masses_by_direction_mₑ": {"along c": 0.34, "along a": 0.57, "along b": 0.72}, "electron_mass_within_layers_mₑ": 0.46, "electron_density_of_states_mass_mₑ": 0.49, "effective_density_of_conduction_states_at_300_K_per_cm3": 8.6e+18, "conduction_bottom_at": "zone-boundary point k = (0, 1, 0)", "distance_to_the_next_conduction_band_eV": 0.18, "hole_mass_mₑ": 0.55, "hole_masses_by_direction_mₑ": {"along b": 0.36, "along c": 0.53, "along a": 1.2}, "hole_mass_within_layers_mₑ": 0.43, "hole_density_of_states_mass_mₑ": 0.6, "effective_density_of_valence_states_at_300_K_per_cm3": 1.2e+19, "valence_top_at": "zone-boundary point k = (0.5, 0, 0)", "distance_to_the_next_valence_band_eV": 2.07}, "structure": {"cell": {"a": 5.887, "b": 6.213, "c": 5.946}, "sites": [["Ag", "4a", 0, 0, 0], ["H", "4c", 0.3826, 0.25, 0.1903], ["S", "4c", 0.3055, 0.25, 0.9757]], "relaxed_in": "r²SCAN+rVV10", "starting_structure": "a calculated one from the Open Quantum Materials Database"}, "ground_state": {"method": "r²SCAN+rVV10", "program": "dft", "energy_above_hull_meV_per_atom": 24, "magnetic_order": "none"}, "notes_on_the_results": {"notes": ["The remaining notes are on the crystal's structure and ground state.", "The crystal's relaxation moved far from the starting structure."]}, "run_times": {"this_property": ["r²SCAN+rVV10 single point with band energies, 3 runs (6 atoms, 96 k-points): from 10 s (bands at 93 k-points) to 20 s (bands at 202 k-points) on 4 vCPUs (Intel Xeon), summing to 42 s.", "r²SCAN+rVV10 single point with band energies, 3 runs (6 atoms, 96 k-points): from 7 s to 10 s (both of those: bands at 320 k-points) on 16 vCPUs, summing to 26 s.", "BoltzTraP2, band interpolation and Boltzmann transport (6 atoms, 3 bands, 590 irreducible k-points): 39 s on 4 vCPUs (AMD EPYC).", "Together these used 12 vCPU-minutes."]}}